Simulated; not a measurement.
{"formula": "Ba2ZrO4", "space_group": "I4/mmm", "property": "quasiparticle band gap", "method": {"name": "G₀W₀ from r²SCAN, without phonons or spin–orbit coupling, but for the values that name the coupling", "program": "dft", "known_error": "In our tests on 47 oxides of early transition metals, G₀W₀ from r²SCAN was nearly always too wide: by 0.3 eV on average against ten band gaps, and by 1.2 against 37 edges of absorption. With Ti, V or Cr that is probably partly because our basis is incomplete."}, "notes": ["For the gap with spin–orbit coupling, each band edge is moved as the coupling moves it in r²SCAN.", "Excitons absorb light below this gap: by some tens of meV in a covalent semiconductor, by up to several tenths of an eV in an oxide, and by 1 to 4 eV where molecular ions or separate groups, such as NO₂⁻ or VO₄³⁻, hold them.", "The DFT code gives the quasiparticle levels, and our own scripts extrapolate them in plane waves and k-points and interpolate them onto a denser mesh of k-points.", "Coordinates of k are in the reciprocal axes of the conventional cell."], "structure": {"cell": {"a": 4.196, "c": 13.475}, "sites": [["Ba", "4e", 0, 0, 0.3526], ["Zr", "2a", 0, 0, 0], ["O", "4c", 0, 0.5, 0], ["O", "4e", 0, 0, 0.1572]], "relaxed_in": "r²SCAN", "starting_structure": "a calculated one from the Materials Project"}, "values": {"band_gap_eV": 5.2, "gap_type": "indirect", "valence_top_at": "near k = (0.29, 0, 0)", "conduction_bottom_at": "Γ", "least_direct_gap_eV": 5.38, "least_direct_gap_at": "Γ", "numerical_error_eV": 0.09, "quasiparticle_weight_at_valence_top": 0.76, "quasiparticle_weight_at_conduction_bottom": 0.82, "gap_between_the_same_states_in_r²SCAN_eV": 3.62, "gap_between_the_same_states_with_bare_exchange_eV": 13.8, "band_gap_with_spin_orbit_eV": 5.2, "least_direct_gap_with_spin_orbit_eV": 5.36}, "ground_state": {"method": "r²SCAN", "program": "dft", "energy_above_hull_meV_per_atom": 0, "band_gap_eV": 3.62, "magnetic_order": "none"}, "notes_on_the_results": {"notes": ["On 72 k-points, with the screening and the empty bands cut off at 100 eV, G₀W₀'s gap is an unconverged 4.79 eV. Extrapolating the mesh, from 32 and 72 points, changes that by 0.00 eV. Extrapolating the basis, by runs with harder PAW files and cutoffs of up to 260 eV on a coarser mesh, and by a remainder that is fitted to higher cutoffs in small cells, changes it by +0.42 eV. An edge lies between the mesh's points, where the correction is interpolated. The numerical error is about ±0.09 eV, mostly from the basis.", "Spin–orbit coupling changes r²SCAN's gap by under 0.02 eV."]}, "run_times": {"this_property": ["G₀W₀@r²SCAN quasiparticle energies with their ground state, 6 runs (7 atoms): from 22 s (2×2×2 k-mesh, 297 bands, 100 eV screening cutoff) to 5.4 min (2×2×2 k-mesh, 1,157 bands, 260 eV screening cutoff) on 4 vCPUs (Intel Xeon), summing to 14 min.", "r²SCAN single point with band energies, 2 runs (7 atoms, 72 k-points): 3 s (bands at 2 k-points) and 6 s (bands at 14 k-points) on 4 vCPUs (Intel Xeon).", "r²SCAN+SOC single point with band energies (7 atoms, 72 k-points, with a search for the band edges): 15 s on 16 vCPUs (AMD EPYC).", "Together these used 61 vCPU-minutes."]}}